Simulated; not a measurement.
{"formula": "EuPd2Bi2", "space_group": "P4/nmm", "property": "orbital make-up of the electronic states", "method": {"name": "r²SCAN+rVV10, with Löwdin's projections of the states", "program": "our DFT code", "known_error": "In our tests on 61 crystals, our DFT code and VASP agreed within 0.05 eV on a centre and 1 point on a share nine times in ten, but another choice of orbitals often changes a share by 10 to 60% of itself, and typically moves a centre by 0.1 eV, or by 0.3 for an early metal's d and 0.7 for a metal's p."}, "notes": ["Our DFT code projects the states on free atoms' orbitals, made orthogonal by Löwdin's method, and our own script averages over energy, so counts and shares are approximate.", "A shell's centre is the mean energy of the middle 80% of its filled states, over all its element's atoms, and its marks are the means around their 10% and 90% points. Its count includes its share of the bonds, so a formally empty shell has one too.", "Energies are from the Fermi level, and states are counted down to −12 eV, or −17 for Eu 5d, Bi 6s and Bi 6p. A shell may have gaps between its marks, so its centre is a mean and needn't be a level. Weight in a distant band can pull a mark far out, and the centre too.", "Densities of states are of both spins, and are converged to about 5%, except beside narrow peaks and in dips. Those at the Fermi level are averaged over about 0.1 eV, so beside a steep edge they take in its tail.", "The rest of the states lies in shells that aren't named, such as most elements' outer s, or in no orbital, as between the atoms. Most metals' empty p shells aren't projected on, so their neighbours' counts and shares take in part of that weight.", "The d shell of Eu is wide enough to take in part of the neighbours' states, so its weight in the filled states and at the Fermi level can be too high.", "These states are calculated without spin–orbit coupling, which would split Bi 6p and Eu 4f.", "The remaining notes are on the crystal's structure and ground state.", "A real form can lie above another if it is made at high pressure or temperature. DFT can also misrank two forms, as r²SCAN puts rutile above anatase, and hcp Co above bcc.", "r²SCAN can make the volume of a compound of divalent Eu 5% too small.", "r²SCAN puts europium's filled 4f states too high, which often closes a gap."], "caution": "The crystal's structure or ground state is in some doubt; see the notes after the results.", "structure": {"origin_choice": 2, "cell": {"a": 4.774, "c": 10.812}, "sites": [["Eu", "2c", 0.25, 0.25, 0.2351], ["Pd", "2a", 0.75, 0.25, 0], ["Pd", "2c", 0.25, 0.25, 0.6295], ["Bi", "2b", 0.75, 0.25, 0.5], ["Bi", "2c", 0.25, 0.25, 0.8745]], "relaxed_in": "r²SCAN+rVV10", "starting_structure": "a calculated one from the Materials Project"}, "values": {"filled_shells": {"Eu 5d": {"electrons_per_atom": 1.5, "centre_eV": null, "lower_mark_eV": null, "upper_mark_eV": -0.3}, "Eu 4f": {"electrons_per_atom": 6.9, "centre_eV": -0.34, "lower_mark_eV": -0.4, "upper_mark_eV": -0.3}, "Pd 4d": {"electrons_per_atom": 9.4, "centre_eV": -3.1, "lower_mark_eV": -4.4, "upper_mark_eV": -1.6}, "Bi 6s": {"electrons_per_atom": 1.7, "centre_eV": -11.26, "lower_mark_eV": -12.3, "upper_mark_eV": -5.5}, "Bi 6p": {"electrons_per_atom": 3.3, "centre_eV": -3.2, "lower_mark_eV": -5.2, "upper_mark_eV": -0.6}}, "states_at_the_fermi_level_per_eV_per_atom": 0.53, "mean_states_per_eV_per_atom_in_ranges_from_the_fermi_level": {"−1.5 to 0 eV": 1.5, "−0.3 to 0 eV": 1.65, "0 to 0.3 eV": 0.41, "0 to 1.5 eV": 0.35}, "shares_at_the_fermi_level_percent": {"Bi 6p": 33, "Eu 4f": 23, "Pd 4d": 20, "Eu 5d": 15, "Bi 6s": 4, "the rest": 6}, "states_at_the_fermi_level_per_eV_per_atom_of_its_element": {"Eu 5d": 0.41, "Eu 4f": 0.61, "Pd 4d": 0.26, "Bi 6s": 0.048, "Bi 6p": 0.44}}, "ground_state": {"method": "r²SCAN+rVV10", "program": "our DFT code", "energy_above_hull_meV_per_atom": 31, "magnetic_order": "antiferromagnetic"}, "notes_on_the_results": {"notes": ["Part of Eu 5d lies far down, among the s bands, which pull its lower mark down to −10.1 eV, and can pull its centre too, which comes out at −2.87 eV, so neither is given as a value.", "Within 1.5 eV of the Fermi level the density of states, per eV and atom and averaged over about 0.1 eV, is highest (6.26) at −0.35 eV. It stays above half of that from −0.47 to −0.23 eV. Within 1.5 eV of the Fermi level it is lowest (0.21) at the upper end of that range.", "The remaining notes are on the crystal's structure and ground state.", "Another structure of this formula, one built by analogy with a form of SrPd₂Bi₂, in space group P2_1/m, lies 6 meV per atom below the crystal.", "Spin–orbit coupling takes the ground state's density of states at the Fermi level from 0.53 to 0.77 per eV per atom. So large a change may come from a sharp peak, and is then unreliable.", "r²SCAN+rVV10 can choose the wrong magnetic order in a metal."]}, "run_times": {"this_property": ["Our DFT code, r²SCAN+rVV10 single point with density of states (20 atoms, 144 k-points, 600-point k-mesh for the density of states, spin-polarised): 2.6 min on 16 vCPUs (AMD EPYC)."]}}